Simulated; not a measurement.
{"fragment": "CH2C(C)O", "formula": "C3H2O", "face": "Mo(111)", "about": "Part of a network of reactions for the thermal atomic layer deposition of Mo on itself. The slab was cut from the crystal at rev-vdW-DF2's lattice (a = 3.149 Å), and is 9.7 Å thick, with its lowest 50% of atoms held. In rev-vdW-DF2 its surface energy is 8% above that of the lowest face that was tried, (110). In rev-vdW-DF2's tests of this slab with Cl, CO and an adatom, a finer k-mesh than the energies' moved an energy of adsorption by up to 0.03 eV (1.5%), a wider cell (where the site was the same) by 0.010 eV (0.6%), and more held layers by 0.06 eV (3.7%), where the percentages are of those energies' mean size.", "method": "Plane-wave PAW DFT. rev-vdW-DF2 made the structures and vibrations, from starts that learned potentials proposed, and r²SCAN+rVV10, optB88-vdW and RPBE are single points on those structures. optB88-vdW is close kin to rev-vdW-DF2, so their agreement shows little, and RPBE has no dispersion, so it binds large fragments too weakly. A star marks what is adsorbed. Each fragment is alone in its cell on a clean face, where a film that grows is crowded and rough. Energies are electronic, with no zero-point energy unless they say so. The slab is Mo84, with its lowest 42 atoms held, in a cell of 1.20 nm² by 25 Å, with a dipole correction. Its k-mesh is 2×2 shifted for structures and 3×3 shifted for energies, which are extrapolated from a Gaussian smearing of 0.2 eV. Each energy had a search for lower electronic states. rev-vdW-DF2's also tested for a magnet, and the other methods have spin only where it found one. Free molecules and solids were relaxed in rev-vdW-DF2 too, in cells and meshes of their own, and each method has one cutoff for them and the slab. Atoms count as bonded within 1.22 times the sum of their covalent radii plus 0.1 Å, and hollows of different stacking aren't told apart. Wavenumbers are with the slab held still, so by the reduced mass the stretch of a bond to one of its atoms is too low, by up to about half where that atom is much the lighter.", "search": "The learned potential PET-MAD relaxed 112 starts, which were made by docking it at random sites. It then tried 64 changes to the lowest. Another learned potential relaxed 144 more starts. DFT relaxed 5 of the proposed structures.", "known_errors": ["Against 9 binding energies of H, O and small molecules on Ru, Rh and Ir, derived from measurements, the mean absolute error was 0.33 eV (29% of the mean size) in rev-vdW-DF2, 0.49 (43%) in r²SCAN+rVV10, 0.33 (29%) in optB88-vdW and 0.29 (25%) in RPBE. In rev-vdW-DF2, all of them were too strong. RPBE's error is mostly that of NH₃ and two alkanes, which it binds too weakly or not at all. In rev-vdW-DF2, 7 differences between them of over 0.2 eV (0.61 on average) were 25% off, and 100% had the right sign. So rev-vdW-DF2 missed our pass mark (0.2 eV and 25%, with differences under 50% off and 85% right in sign). Trends between faces are barely tested. No measured case had a halogen, a precursor or a large ligand, or was on Mo or a compound.", "A random 75 early fragments were searched again, about three times as hard and from another seed. In rev-vdW-DF2 that found a state over 0.1 eV lower (3% of a mean formation energy) in 6 of them, by at most 0.8 eV. The larger ones among them had had about 50 to 65 starts on PET-MAD, where later ones have 112."], "first_starts_that_became_something_else_on_PET-MAD": {"CH2CC* + O*": 1, "cyclo[C(O)CCH2]*": 1, "CH2CCO*": 1, "CCH2CO*": 1}, "formation_energy_eV": {"reaction": "3 CH4(g) + H2O(g) → CH2C(C)O* + 6 H2(g)", "rev-vdW-DF2": 1.77, "r²SCAN+rVV10": 2.05, "optB88-vdW": 1.78, "RPBE": 3.16, "range": "1.39 eV, 63% of their mean size (0.28 eV without RPBE)", "signs": "agree"}, "in_rev-vdW-DF2": {"bonded": "C to 4 Mo; C to 1 Mo (×2); O to 2 Mo", "bonds_to_the_slab_Å": {"C1–Mo(s)": [2.17, 2.19, 2.27, 2.29], "C2–Mo(s)": [2.31], "C3–Mo(s)": [2.33], "O6–Mo(s)": [2.12, 2.24]}, "own_bonds_Å": {"C1–C2": 1.46, "C2–C3": 1.41, "C3–H4": 1.09, "C3–H5": 1.09, "C2–O6": 1.38}, "bader_charge_e": -1.71, "bader_charges_e": {"C1": -0.89, "C2": 0.42, "C3": -0.21, "H4": 0.05, "H5": 0.05, "O6": -1.12}, "work_function_eV": {"clean": 4.27, "with_it": 4.21}, "d_band_centre_of_the_bonded_atoms_when_clean_eV": -0.16, "largest_move_of_a_slab_atom_Å": 0.14, "wavenumbers_cm-1": "167 227 250 289 309 384 524 580 622 626 784 868 960 1151 1291 1424 3026 3124", "poses_and_their_eV_above_it_on_the_structures_mesh": [["C to 4 Mo; C to 1 Mo (×2); O to 2 Mo", 0.0], ["C to 4 Mo; C to 2 Mo; C to 1 Mo; O to 2 Mo", 0.05], ["C to 4 Mo; C to 1 Mo (×2); O to 1 Mo", 0.08], ["C to 4 Mo; C to 2 Mo (×2); O to 2 Mo", 0.26]], "structure_Å": "C1 0.00 0.00 0.46; C2 0.86 0.66 1.44; C3 0.33 1.63 2.30; H4 -0.70 1.50 2.66; H5 1.00 2.24 2.91; O6 2.23 0.60 1.29; Mo(s) 0.80 -0.17 -1.54; Mo(s) -1.85 0.32 -0.67; Mo(s) -0.15 2.25 0.12; Mo(s) -0.83 -2.06 0.02; Mo(s) 2.52 1.76 -0.61; Mo(s) 3.27 -0.75 0.03"}, "run_times": ["a search for a fragment's poses with the learned potential PET-MAD (90 atoms): 427 s on 16 vCPUs (AMD EPYC).", "relaxations with a learned potential, and not DFT (90 atoms): 20 s on one shared H100.", "rev-vdW-DF2 relaxation of a slab, 6 runs (84 to 90 atoms): 71 to 208 s each on 16 vCPUs (AMD EPYC, Intel Xeon).", "rev-vdW-DF2 single point on a slab, with a search for lower electronic states, 4 runs (84 to 90 atoms): 55 to 929 s each on 16 vCPUs (AMD EPYC, Intel Xeon).", "r²SCAN+rVV10 single point on a slab, with a search for lower electronic states, 2 runs (84 to 90 atoms): 183 to 218 s each on 16 vCPUs (AMD EPYC).", "optB88-vdW single point on a slab, with a search for lower electronic states, 2 runs (84 to 90 atoms): 75 to 81 s each on 16 vCPUs (AMD EPYC, Intel Xeon).", "RPBE single point on a slab, with a search for lower electronic states, 2 runs (84 to 90 atoms): 75 to 168 s each on 16 vCPUs (AMD EPYC, Intel Xeon).", "rev-vdW-DF2 force constants of an adsorbate by finite differences in the DFT code (90 atoms): 1,728 s on 16 vCPUs (Intel Xeon)."]}